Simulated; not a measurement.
{"reaction": "Li(OEt) → LiH + MeCHO", "what": "β-Hydride elimination from OEt in ethoxolithium, in the gas", "ligands": {"OEt": "ethoxo"}, "about": "Each species is calculated as one uncharged molecule in vacuum, in its lowest form found, whatever its form in a real solid, liquid or vapour. Molecules are chosen to fill series, and some have never been made.", "series": ["β-Hydride elimination from OEt in M(OEt), in the gas", "β-Hydride elimination from X in LiX, in the gas"], "method": {"program": "The DFT code, in Gaussian basis sets, with all electrons and scalar relativity (X2C).", "structures": "Shapes, conformers and spins were searched with the learned potential OrbMol-v2. The lowest few of each spin were then relaxed in PBE0-D3(BJ), which also gave the harmonic vibrations. That used x2c-TZVPPall on C and H, and the energies' basis on other atoms.", "energies": "Single points on those structures, each with a search for lower electronic states, in x2c-TZVPPall (quadruple zeta from K on) with added diffuse functions, and with no counterpoise correction. Open shells are unrestricted, and so is a singlet where that lowers it. Each species has the spin that is lowest in ωB97M-V, which is the main method. ωB97M(2) is a double hybrid.", "CCSD(T)": "On restricted Hartree–Fock orbitals, in x2c-TZVPPall, plus MP2's change on going to x2c-QZVPPall with added diffuse functions. Hf to Hg instead have cc-pwCVTZ-PP and cc-pwCVQZ-PP, with core potentials. The valence is correlated, with any shells just under it, and the rest is frozen. It isn't extrapolated to a complete basis.", "thermal_terms": "An ideal gas at 1 bar, of rigid rotors with PBE0-D3(BJ)'s unscaled harmonic vibrations. The entropy of modes under about 100 cm⁻¹ is damped by Grimme's formula. Only one conformer counts, so entropies and free energies of floppy molecules are rough. All the methods share these terms, and the spin–orbit shift.", "charges_and_bond_orders": "Intrinsic charges and spin populations come from the DFT code's own form of intrinsic atomic orbitals, and bond orders are Wiberg–Mayer indices in similar orbitals.", "spin_orbit_coupling": "Only degenerate radicals' first-order lowering is counted, from their PBE0 orbitals, or for a free atom from the DFT code's built-in PBE atom."}, "check_against_measurements": "This kind of step is unchecked, as the check had no such case. On 16 measured enthalpies of reductive elimination (of H2, CH4, SiH4 or a halogen, mostly from groups 13 and 14), ωB97M-V is off by a mean of 11 kJ/mol (3.7%), and passes the marks that were set beforehand.", "check_of_the_search": "Of 139 random reactions that were searched again, with 2.5 times the effort and other random starts, 0 of 263 species and 2 of 32 saddles came out over 4 kJ/mol lower. The largest fall in a barrier was 41 kJ/mol (13%). The reaction enthalpies moved by a mean of 0.1 kJ/mol (0.04%). That leaves out 1 whose repeat hadn't ended.", "products_less_reactants": {"enthalpy_at_298_K_kJ_per_mol": {"ωB97M-V": 200.8, "PBE0-D3(BJ)": 212.8, "r²SCAN-D4": 208.3, "ωB97M(2)": 203.9, "CCSD(T)": 209.4}, "agreement": "The 5 values agree on its sign. They span 12 kJ/mol, or 6% of ωB97M-V's.", "its_parts_kJ_per_mol": {"ωB97M-V electronic energy": 224.8, "spin–orbit shift": 0.0, "PBE0-D3(BJ) zero-point energy": -29.3, "heating to 298 K": 5.3}, "PBE0-D3(BJ)_entropy_at_298_K_J_per_mol_K": 140, "ωB97M-V_Gibbs_energy_at_1_bar_kJ_per_mol": {"298 K": 159, "500 K": 130, "700 K": 101}, "D3(BJ)_dispersion's_part_of_PBE0's_value_kJ_per_mol": 3.4}, "barrier": {"path": "One step, in the reactant's spin, in which a hydrogen moves from the ligand's β carbon to the centre, through a four-membered ring. No other mechanism was searched, and one may be faster.", "search": "It's the lowest found in 16 tries with the learned potential OrbMol-v2, refined in PBE0-D3(BJ). It was followed downhill to both sides in PBE0-D3(BJ) too.", "check_against_measurements": "This reaction counts as unchecked, as the check had too few cases like it. A check on 9 measured activation energies (of β-hydride elimination from alkyls of B, Al and Ga, and of the decay of SiH4, Si2H6 and GeH4) missed its marks, as only 5 gave a saddle in PBE0. With ωB97M-V added for such saddles, 9 of the same cases give one, and ωB97M-V is off by a mean of 10 kJ/mol (6.3%), and most on Si2H6, whose saddle lies under its products. Its changes between like molecules are 83% off, and too few are clear for a verdict.", "notes": ["In enthalpy the saddle lies below the separate products, so parting those takes more than this barrier."], "from_the_separate_reactants_to_the_saddle_without_tunnelling": {"enthalpy_at_298_K_kJ_per_mol": {"ωB97M-V": 130.5, "PBE0-D3(BJ)": 137.6, "r²SCAN-D4": 132.6, "ωB97M(2)": 135.1, "CCSD(T)": 139.5}, "agreement": "The 5 values agree on its sign. They span 9 kJ/mol, or 7% of ωB97M-V's.", "its_parts_kJ_per_mol": {"ωB97M-V electronic energy": 151.6, "spin–orbit shift": 0.0, "PBE0-D3(BJ) zero-point energy": -22.0, "heating to 298 K": 0.9}, "PBE0-D3(BJ)_entropy_at_298_K_J_per_mol_K": 10, "ωB97M-V_Gibbs_energy_at_1_bar_kJ_per_mol": {"298 K": 128, "500 K": 125, "700 K": 122}, "D3(BJ)_dispersion's_part_of_PBE0's_value_kJ_per_mol": 0.3}, "saddle_in_PBE0-D3(BJ)": {"imaginary_wavenumber_cm⁻¹": 128, "breaking": [{"bond": "C–H", "length_Å": 2.9, "order": 0.07}, {"bond": "Li–O", "length_Å": 1.886, "order": 0.09}], "forming": [{"bond": "Li–H", "length_Å": 1.642, "order": 0.48}], "moving_hydrogen's_intrinsic_charge_e": -0.66, "centre's_intrinsic_charge_e": 0.68, "atoms_Å": "Li 0.000 0.000 0.000; C -1.246 -3.243 1.429; C -0.540 -1.941 1.426; O -1.102 -0.869 1.259; H -0.792 -3.881 0.665; H -2.311 -3.123 1.242; H -1.077 -3.743 2.387; H 0.548 -1.969 1.588; H 1.272 -0.869 -0.569"}}, "rates": {"method": "Transition-state theory for this one path, with no tunnelling or recrossing. It's capped where the step or its reverse would outrun the collisions of hard spheres 5 Å across. It's the forward rate alone, in the high-pressure limit, so a small molecule at a reactor's pressure can be far slower, and a surface far faster. The rates aren't checked against measurements, and an error of 10 kJ/mol changes one 8-fold at 300 °C. The methods share their entropies, whose error can be tenfold too, and isn't in the spread.", "200 °C": {"log10_of_the_rate_per_s": {"ωB97M-V": -4.6, "PBE0-D3(BJ)": -5.9, "r²SCAN-D4": -5.4, "ωB97M(2)": -5.0, "CCSD(T)": -5.6}, "spread_across_methods_in_powers_of_ten": 1.3, "in_ωB97M-V": {"set_by": "the products' parting", "ΔH_kJ_per_mol": 202, "log10_of_the_prefactor_of_exp(−ΔH/RT)_per_s": 17.7}}, "300 °C": {"log10_of_the_rate_per_s": {"ωB97M-V": -0.8, "PBE0-D3(BJ)": -1.8, "r²SCAN-D4": -1.4, "ωB97M(2)": -1.0, "CCSD(T)": -1.5}, "spread_across_methods_in_powers_of_ten": 1.1, "in_ωB97M-V": {"set_by": "the products' parting", "ΔH_kJ_per_mol": 202, "log10_of_the_prefactor_of_exp(−ΔH/RT)_per_s": 17.7}}, "400 °C": {"log10_of_the_rate_per_s": {"ωB97M-V": 2.0, "PBE0-D3(BJ)": 1.0, "r²SCAN-D4": 1.4, "ωB97M(2)": 1.7, "CCSD(T)": 1.3}, "spread_across_methods_in_powers_of_ten": 0.9, "in_ωB97M-V": {"set_by": "the products' parting", "ΔH_kJ_per_mol": 202, "log10_of_the_prefactor_of_exp(−ΔH/RT)_per_s": 17.7}}}, "species": [{"species": "Li(OEt)", "name": "ethoxolithium", "formula": "C2H5LiO", "spin": "singlet", "starts_relaxed": {"by the learned potential": 24, "by DFT, until clearly higher": 1}, "in_PBE0-D3(BJ)": {"bonds_to_the_centre": [{"ligand": "OEt", "count": 1, "distances_Å": {"Li–O": 1.583}, "bond_order": 0.26, "relaxed_force_constant_N_per_m": 260, "ligand's_intrinsic_charge_e": -0.93}], "centre's_charge_e": {"intrinsic": 0.93, "Bader": 0.91}, "dipole_moment_D": 5.37, "highest_filled_level_eV": -5.7, "orbital_gap_eV": 4.68, "zero_point_energy_kJ_per_mol": 183.5, "entropy_at_298_K_J_per_mol_K": 293, "strongest_harmonic_infrared_bands_[cm⁻¹,km/mol]": [[128, 79], [157, 78], [1286, 376], [2909, 252], [3103, 106]], "atoms_Å": "Li 0.000 0.000 0.000; C 0.155 -3.770 0.175; C 1.210 -2.688 -0.013; O 0.678 -1.430 -0.013; H 0.600 -4.770 0.174; H -0.584 -3.721 -0.629; H -0.368 -3.627 1.124; H 1.965 -2.805 0.787; H 1.749 -2.897 -0.956"}}, {"species": "LiH", "name": "lithium hydride", "formula": "HLi", "spin": "singlet", "starts_relaxed": {"by the learned potential": 8, "by DFT, until clearly higher": 1}, "in_PBE0-D3(BJ)": {"bonds_to_the_centre": [{"ligand": "H", "count": 1, "distances_Å": {"Li–H": 1.6}, "bond_order": 0.64, "relaxed_force_constant_N_per_m": 103, "ligand's_intrinsic_charge_e": -0.62}], "centre's_charge_e": {"intrinsic": 0.62, "Bader": 0.89}, "dipole_moment_D": 5.76, "highest_filled_level_eV": -5.44, "orbital_gap_eV": 4.33, "zero_point_energy_kJ_per_mol": 8.4, "entropy_at_298_K_J_per_mol_K": 171, "strongest_harmonic_infrared_bands_[cm⁻¹,km/mol]": [[1406, 159]], "atoms_Å": "Li 0.000 0.000 0.000; H -1.571 -0.214 -0.213"}}, {"species": "MeCHO", "name": "acetaldehyde", "formula": "C2H4O", "smiles": "CC=O", "spin": "singlet"}], "run_times": ["search over shapes, conformers and spins, with the learned potential OrbMol-v2, 3 runs (2 to 9 atoms): 12 to 30 s each on 4 vCPUs (AMD EPYC).", "PBE0-D3(BJ) relaxations and vibrations, in the DFT code, 3 runs (2 to 9 atoms): 7 to 49 s each on 4 vCPUs (AMD EPYC).", "single points in four functionals, with PBE0's charges and bond orders, in the DFT code, 4 runs (2 to 9 atoms): 17 to 51 s each on 4 vCPUs (AMD EPYC).", "CCSD(T) in a triple-zeta basis, and MP2 in a quadruple-zeta one, in the DFT code, 2 runs (9 atoms): 16 to 18 s each on 8 vCPUs (AMD EPYC).", "CCSD(T) in a triple-zeta basis, and MP2 in a quadruple-zeta one, in the DFT code, 2 runs (2 to 7 atoms): 4 to 10 s each on 4 vCPUs (AMD EPYC).", "search for the saddle point, with the learned potential OrbMol-v2 (9 atoms): 99 s on 4 vCPUs (AMD EPYC).", "PBE0-D3(BJ) saddle search and vibrations, in the DFT code (9 atoms): 107 s on 4 vCPUs (AMD EPYC)."]}